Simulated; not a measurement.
{"formula": "ScAsO4", "space_group": "I4_1/amd", "property": "Bader charges", "method": {"name": "r²SCAN, with Bader's analysis of the density", "program": "our DFT code", "known_error": "In our tests on over 100 crystals, our DFT code's and VASP's mean charges of an element differed by 0.01 e in the median, and by about 0.3 e at most, in perchlorates, where our DFT code's match a calculation with all the electrons."}, "notes": ["A Bader charge is not an oxidation state: in a salt it's usually smaller, and in an alloy it also counts how the atoms share the space.", "Our own script averages the atoms' charges, and gives any maximum of the density on a bond between two like atoms of a non-metal or metalloid to those atoms.", "The remaining notes are on the crystal's structure and ground state.", "The gap in r²SCAN is typically 20 to 30% too narrow, by our tests."], "structure": {"origin_choice": 2, "cell": {"a": 6.726, "c": 6.119}, "sites": [["Sc", "4a", 0, 0.75, 0.125], ["As", "4b", 0, 0.25, 0.375], ["O", "16h", 0, 0.0632, 0.1917]], "relaxed_in": "r²SCAN", "starting_structure": "a calculated one from the Materials Project"}, "values": {"mean_charges_e": {"Sc": 2.2, "As": 2.85, "O": -1.26}, "mean_basin_volumes_Å3": {"Sc": 8.2, "As": 7.5, "O": 13.4}}, "ground_state": {"method": "r²SCAN", "program": "our DFT code", "energy_above_hull_meV_per_atom": 0, "magnetic_order": "none"}, "run_times": {"this_property": ["Our DFT code, r²SCAN single point with Bader charges (12 atoms, 256 k-points): 5 s on 4 vCPUs (AMD EPYC)."]}}